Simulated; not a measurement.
{"formula": "Sr3InRhO6", "space_group": "R-3c", "property": "orbital make-up of the electronic states", "method": {"name": "r²SCAN, with Löwdin's projections of the states", "program": "our DFT code", "known_error": "In our tests on 61 crystals, our DFT code and VASP agreed within 0.05 eV on a centre and 1 point on a share nine times in ten, but another choice of orbitals often changes a share by 10 to 60% of itself, and typically moves a centre by 0.1 eV, or by 0.3 for an early metal's d and 0.7 for a metal's p."}, "notes": ["Our DFT code projects the states on free atoms' orbitals, made orthogonal by Löwdin's method, and our own script averages over energy, so counts and shares are approximate.", "A shell's centre is the mean energy of the middle 80% of its filled states, over all its element's atoms, and its marks are the means around their 10% and 90% points. Its count includes its share of the bonds, so a formally empty shell has one too.", "What a shell has below the lowest energy that is counted, as in the 2s bands of N, O and F, is left out, so its count can be short.", "Energies are from the valence-band top, and states are counted down to −12 eV, or −17 for In 5s. A shell may have gaps between its marks, so its centre is a mean and needn't be a level. Weight in a distant band can pull a mark far out, and the centre too.", "The shares of the highest filled and the lowest empty state are means over any states that are degenerate with them. Those within 0.3 eV can differ, since a flatter band nearby can outweigh that state.", "The empty d shell of Sr is projected on for the shares, and not for the counts.", "The d shell of Sr is wide enough to take in part of the neighbours' states, so its weight in the filled states can be too high.", "These states are calculated without spin–orbit coupling, which would split In 5p.", "The remaining notes are on the crystal's structure and ground state.", "The gap of an oxide of Zn, Cd, In or tetravalent Sn in r²SCAN is often half the real one."], "caution": "Some of these results are doubtful; see the notes after them.", "structure": {"cell": {"a": 9.631, "c": 11.425}, "sites": [["Sr", "18e", 0.3694, 0, 0.25], ["In", "6a", 0, 0, 0.25], ["Rh", "6b", 0, 0, 0], ["O", "36f", 0.0206, 0.1748, 0.385]], "relaxed_in": "r²SCAN", "starting_structure": "a calculated one from the Materials Project"}, "values": {"filled_shells": {"In 5s": {"electrons_per_atom": 0.6, "centre_eV": -5.73, "lower_mark_eV": -6.5, "upper_mark_eV": -1.5}, "In 5p": {"electrons_per_atom": 0.8, "centre_eV": -3.88, "lower_mark_eV": -5.1, "upper_mark_eV": -1.0}, "Rh 4d": {"electrons_per_atom": 7.3, "centre_eV": -2.3, "lower_mark_eV": -5.1, "upper_mark_eV": -0.2}, "O 2p": {"electrons_per_atom": 5.1, "centre_eV": -3.1, "lower_mark_eV": -5.0, "upper_mark_eV": -1.5}}, "shares_within_0.3_eV_of_the_valence_band_top_percent": {"Rh 4d": 60, "O 2p": 35, "Sr 4d": 2, "In 5p": 1, "the rest": 2}, "shares_within_0.3_eV_of_the_conduction_band_bottom_percent": {"In 5s": 21, "O 2p": 18, "Sr 4d": 8, "Rh 4d": 3, "the rest": 50}, "shares_of_the_highest_filled_state_percent": {"Rh 4d": 57, "O 2p": 41, "Sr 4d": 1, "the rest": 1}, "shares_of_the_lowest_empty_state_percent": {"In 5s": 20, "O 2p": 15, "Sr 4d": 7, "Rh 4d": 2, "the rest": 56}}, "ground_state": {"method": "r²SCAN", "program": "our DFT code", "energy_above_hull_meV_per_atom": 0, "magnetic_order": "none"}, "notes_on_the_results": {"notes": ["The rest of the states lies in shells that aren't named, such as most elements' outer s, or in no orbital, as between the atoms. At the conduction-band bottom it is so large that the named shells are a poor description. Most metals' empty p shells aren't projected on, so their neighbours' counts and shares take in part of that weight."]}, "run_times": {"this_property": ["Our DFT code, r²SCAN single point with density of states, 2 runs (22 atoms, 4×4×4 k-mesh, 9×9×9 k-mesh for the density of states): 19 to 24 s each on 16 vCPUs (AMD EPYC).", "Of these, the runs added for the analysis of the shells (methods run: r²SCAN) used 5.1 vCPU-minutes.", "Of these, the runs added for the analysis of the band edges (methods run: r²SCAN) used 6.4 vCPU-minutes.", "A calculation may also rest on runs that weren't added for it."]}}